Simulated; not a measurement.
{"formula": "C13H12BrN3O4", "space_group": "Cc", "property": "orbital make-up of the electronic states", "method": {"name": "r²SCAN+rVV10, with Löwdin's projections of the states", "program": "our DFT code", "known_error": "In our tests on 61 crystals, our DFT code and VASP agreed within 0.05 eV on a centre and 1 point on a share nine times in ten, but another choice of orbitals often changes a share by 10 to 60% of itself, and typically moves a centre by 0.1 eV, or by 0.3 for an early metal's d and 0.7 for a metal's p."}, "notes": ["Our DFT code projects the states on free atoms' orbitals, made orthogonal by Löwdin's method, and our own script averages over energy, so counts and shares are approximate.", "A shell's centre is the mean energy of the middle 80% of its filled states, over all its element's atoms, and its marks are the means around their 10% and 90% points. Its count includes its share of the bonds, so a formally empty shell has one too.", "What a shell has below the lowest energy that is counted, as in the 2s bands of N, O and F, is left out, so its count can be short.", "Energies are from the valence-band top, and states are counted down to −12 eV. A shell may have gaps between its marks, so its centre is a mean and needn't be a level. Weight in a distant band can pull a mark far out, and the centre too.", "The shares of the highest filled and the lowest empty state are means over any states that are degenerate with them. Those within 0.3 eV can differ, since a flatter band nearby can outweigh that state.", "The rest of the states lies in shells that aren't named, such as most elements' outer s, or in no orbital, as between the atoms.", "These states are calculated without spin–orbit coupling, which would split Br 4p.", "The remaining notes are on the crystal's structure and ground state.", "In a crystal of molecules, the gap in r²SCAN+rVV10 was typically 35 to 45% narrower than by G₀W₀ in our tests."], "values": {"filled_shells": {"C 2p": {"electrons_per_atom": 2.7, "centre_eV": -4.81, "lower_mark_eV": -9.2, "upper_mark_eV": -0.8}, "H 1s": {"electrons_per_atom": 0.7, "centre_eV": -5.37, "lower_mark_eV": -10.0, "upper_mark_eV": -2.7}, "O 2p": {"electrons_per_atom": 4.5, "centre_eV": -3.45, "lower_mark_eV": -8.1, "upper_mark_eV": -0.9}, "N 2p": {"electrons_per_atom": 3.0, "centre_eV": -5.16, "lower_mark_eV": -9.9, "upper_mark_eV": -1.1}, "Br 4p": {"electrons_per_atom": 5.0, "centre_eV": -1.85, "lower_mark_eV": -5.0, "upper_mark_eV": -0.2}}, "shares_within_0.3_eV_of_the_valence_band_top_percent": {"C 2p": 64, "Br 4p": 18, "O 2p": 9, "N 2p": 6, "H 1s": 2, "the rest": 1}, "shares_within_0.3_eV_of_the_conduction_band_bottom_percent": {"O 2p": 41, "N 2p": 32, "C 2p": 22, "H 1s": 2, "the rest": 3}, "shares_of_the_highest_filled_state_percent": {"C 2p": 63, "Br 4p": 28, "O 2p": 5, "N 2p": 2, "H 1s": 1, "the rest": 1}, "shares_of_the_lowest_empty_state_percent": {"O 2p": 41, "N 2p": 33, "C 2p": 21, "H 1s": 2, "the rest": 3}}, "structure": {"cell": {"a": 11.81, "b": 19.608, "c": 7.095, "beta": 125.19}, "sites": [["C", "4a", 0, 0.019, 0], ["C", "4a", 0.0059, 0.2059, 0.4541], ["C", "4a", 0.0221, 0.2399, 0.1825], ["C", "4a", 0.0829, 0.4627, 0.2919], ["C", "4a", 0.1336, 0.1978, 0.3237], ["C", "4a", 0.1394, 0.4736, 0.81], ["C", "4a", 0.1651, 0.4051, 0.3457], ["C", "4a", 0.1866, 0.0573, 0.6255], ["C", "4a", 0.2156, 0.1317, 0.6927], ["C", "4a", 0.2749, 0.466, 0.8797], ["C", "4a", 0.3003, 0.4112, 0.4123], ["C", "4a", 0.3554, 0.4757, 0.4295], ["C", "4a", 0.4597, 0.2993, 0.1079], ["H", "4a", 0.019, 0.2365, 0.7515], ["H", "4a", -0.003, 0.2663, 0.0294], ["H", "4a", 0.1216, 0.3553, 0.3336], ["H", "4a", 0.201, 0.1427, 0.828], ["H", "4a", 0.1976, 0.0453, 0.4867], ["H", "4a", 0.2564, 0.0248, 0.774], ["H", "4a", 0.3213, 0.1446, 0.7557], ["H", "4a", 0.3165, 0.416, 0.8904], ["H", "4a", 0.3509, 0.2851, 0.0125], ["H", "4a", 0.3643, 0.3665, 0.4512], ["H", "4a", 0.4756, 0.3498, 0.1831], ["H", "4a", 0.4767, 0.0423, 0.7368], ["O", "4a", 0.0455, 0.0456, 0.5473], ["O", "4a", 0.0709, 0.0666, 0.0168], ["O", "4a", 0.2448, 0.2094, 0.1532], ["O", "4a", 0.3224, 0.1342, 0.4267], ["N", "4a", 0.1222, 0.176, 0.4972], ["N", "4a", 0.2396, 0.179, 0.3011], ["N", "4a", 0.4431, 0.2558, 0.7634], ["Br", "4a", 0.0275, 0.3949, 0.7355]], "relaxed_in": "r²SCAN+rVV10", "starting_structure": "a measured one from the Crystallography Open Database"}, "ground_state": {"method": "r²SCAN+rVV10", "program": "our DFT code", "energy_above_hull_meV_per_atom": 363, "magnetic_order": "none"}, "run_times": {"this_property": ["Our DFT code, r²SCAN+rVV10 single point with density of states (66 atoms, 4×4×4 k-mesh, 9×9×9 k-mesh for the density of states): 16 min on 16 vCPUs (Intel Xeon)."]}}